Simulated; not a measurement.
{"conductor": "NiAl (CsCl type)", "grain_boundary": "asymmetric 26.5° boundary (7 -12 4)/(-13 -6 2) (Σ19)", "series": ["Asymmetric high-angle grain boundaries in NiAl (CsCl type)", "The asymmetric 26.5° boundary (7 -12 4)/(-13 -6 2) (Σ19) in cubic conductors"], "method_of_the_energies": "Plane-wave PAW DFT in our DFT code, at 0 K, without vibrations or spin–orbit coupling. The periodic cell has 310 atoms, and two boundaries about 16 Å apart, which an inversion makes alike. r²SCAN relaxed its atoms (to 0.015 eV/Å, on a coarser mesh, and without the program's test for saddles) and its third vector. The energies are single points on a mesh of 18 k-points in the whole zone, in a single layer along the normal, with a Gaussian smearing of 0.15 eV extrapolated to none, and with the search for lower electronic states on. Those in PBEsol and RPBE are on r²SCAN's structures, scaled evenly to each method's own bulk volume. The plane waves fade out smoothly around 480 eV in r²SCAN, 450 eV in PBEsol and 450 eV in RPBE. The boundary's energy is the excess over the perfect crystal, on the same k-points in the plane, so that much of their error cancels.", "method_of_the_resistance": "Landauer transmission at zero bias between two semi-infinite perfect crystals, from plane-wave PAW DFT in our DFT code, in r²SCAN, PBEsol and LAK (the meta-GGA of Lebeda, Aschebrock and Kümmel), all on one structure. The junction's potential comes from a slab of 458 atoms, with about 15 Å or more of each crystal, k-points that span 38 Å or more, a Gaussian smearing of 0.1 eV and no search for lower electronic states. Each crystal's potential comes from a bulk run of its own. The plane waves fade out smoothly around 480 eV in r²SCAN, 360 eV in PBEsol and 570 eV in LAK. The conductance per area, G, is averaged over the electrons' energies at 300 K, with the atoms at rest, and is summed over 42 inequivalent k-points in r²SCAN, on a fixed mesh of 10×8. With G₁ and G₂ the perfect crystals' ballistic conductances, the specific resistance is 1/G − (1/G₁ + 1/G₂)/2, a formula that takes the arriving electrons' directions to be randomised. 1 fΩ m² is 10⁻¹⁵ Ω m². The junction is one boundary of the periodic cell, cut midway to the next on each side, and not relaxed again. The program's second, refined self-consistent run was left out.", "structure_found_by": "Learned potentials only proposed the structures. 4 independent searches, and one more from their best, made 13,548 trials on the learned NEP89 and PET-MAD-XS, many with annealing, that varied the grains' slide and the boundary's number of atoms, and exchanged unlike atoms, at the crystal's own composition. The learned PET-MAD ranked the best, and another learned potential annealed the lowest again. r²SCAN relaxed 20 candidates, and this is the lowest that ended soundly, as the relaxation's mesh ranked them. No larger repeat was tried, and the search kept the boundary to a layer about 10 Å thick.", "tests": "These tests began from our usual meshes, which have a single layer of k-points along the normal. We tested one randomly drawn high-angle boundary in each of nine conductors, in r²SCAN. Grains about 1.7 times as thick changed the energy by at most 3%. Outside MoSi2, they changed the resistance by 4% in Cu and by under 2% in the rest. In six, 18 Å of each crystal in place of 11, and a finer sum over k-points, each changed the resistance by under 1%. MoSi2's changed by 7% with a longer slab and by 2% with a finer sum. Searches twice as long, from other seeds, changed the energy by at most 1.9% for eight boundaries in elemental metals and eight in compounds, but two of their resistances by 5 and 9%. For one boundary each in CoAl, RhAl, IrAl, NiSi and NiSi2, 22 Å of each crystal in place of 15 changed the resistance by at most 0.4%, though a crystal's potential had strayed by up to 0.5 eV. On 15 ordered grain boundaries in 11 conductors, 25 Å of each crystal in the slab changed the resistance by at most 0.5%. As a second code, SIESTA with TBtrans repeated 21 of our smaller general boundaries and faults in PBEsol, on the same structures and by the same formula. Of those, 9 had guests, and all were drawn at random. Our DFT code's whole resistance differed from SIESTA's by a median 0.9%, and by at most 19%.", "lab_check": "We found no usable measurement of the resistance of a boundary or fault in such a compound. On elemental metals' clean boundaries this method missed its lab check, as in earlier studies, since real polycrystals resisted up to several times as much. These energies haven't been compared with measurements.", "geometry": {"chosen": "At random, from the boundaries with unlike planes on the two sides that fit a small periodic cell, are turned by over 15° and lie over 10° from a symmetric one, leaving out those near Σ3 to Σ11. It stands for a general boundary, but isn't a draw from a real film's.", "lower grain": {"plane": "(7 -12 4)", "along_x": "[0 -1 -3]"}, "upper grain": {"plane": "(-13 -6 2)", "along_x": "[0 -1 -3]"}, "disorientation_deg": 26.5, "that_smallest_equivalent_rotation's_axis_from_the_boundary's_normal_deg": 22, "sigma": 19, "largest_strain_of_either_grain_in_the_plane_percent": 0.0, "r²SCAN_lattice_constants_A": [2.864, 2.864, 2.864]}, "energy_J_m2": {"r²SCAN": 1.04, "PBEsol": 0.97, "RPBE": 0.86}, "resistance": {"r²SCAN": {"specific_resistance_fOhm_m2": 0.457, "conductance_per_fOhm_m2": 0.7005, "perfect_crystal's_ballistic_conductance_per_fOhm_m2": {"lower grain": 1.04, "upper grain": 1.02}, "percent_of_channels_reflected": {"lower grain": 32.7, "upper grain": 31.3}, "percent_that_must_reflect_for_want_of_a_channel_at_the_same_wavevector_of_this_cell": {"lower grain": 4.0, "upper grain": 2.0}, "change_in_the_resistance_on_every_other_k_point_percent": -0.1}, "PBEsol": {"specific_resistance_fOhm_m2": 0.438, "conductance_per_fOhm_m2": 0.7114, "perfect_crystal's_ballistic_conductance_per_fOhm_m2": {"lower grain": 1.04, "upper grain": 1.02}, "percent_of_channels_reflected": {"lower grain": 31.8, "upper grain": 30.5}, "percent_that_must_reflect_for_want_of_a_channel_at_the_same_wavevector_of_this_cell": {"lower grain": 4.0, "upper grain": 2.0}, "change_in_the_resistance_on_every_other_k_point_percent": 0.4}, "LAK": {"specific_resistance_fOhm_m2": 0.489, "conductance_per_fOhm_m2": 0.6843, "perfect_crystal's_ballistic_conductance_per_fOhm_m2": {"lower grain": 1.04, "upper grain": 1.02}, "percent_of_channels_reflected": {"lower grain": 34.2, "upper grain": 32.7}, "percent_that_must_reflect_for_want_of_a_channel_at_the_same_wavevector_of_this_cell": {"lower grain": 4.0, "upper grain": 2.0}, "change_in_the_resistance_on_every_other_k_point_percent": -0.3}}, "its_range_across_methods_as_percent_of_their_mean": 11.0, "resistivity_that_one_such_boundary_across_a_line_every_10_nm_would_add_uOhm_cm": {"r²SCAN": 4.57, "PBEsol": 4.38, "LAK": 4.89}, "resistance_over_that_of_a_wall_that_scatters_every_electron_at_random": {"r²SCAN": 0.47, "PBEsol": 0.45, "LAK": 0.5}, "copper_by_the_same_methods": {"of": "the same boundary", "specific_resistance_fOhm_m2": {"r²SCAN": 0.187, "PBEsol": 0.186, "LAK": 0.19}, "this_one's_over_that": {"r²SCAN": 2.4, "PBEsol": 2.4, "LAK": 2.6}}, "another_form_of_this_boundary": {"about": "In r²SCAN, the highest form on which one of the searches ended, as the relaxation's mesh ranked them.", "energy_J_m2": 1.05, "specific_resistance_fOhm_m2": 0.489}, "the_boundary": {"about": "In r²SCAN, against the perfect crystal with as many atoms. An atom is disturbed if its dozen or so nearest neighbours lie, as a root mean square, over 0.25 Å from their places on either side, where one of the wrong element counts as missing.", "repeat's_area_A2": 118.6, "excess_volume_A3_per_A2": 0.25, "disturbed_atoms_per_nm2": 43.0, "thickness_of_their_layer_A": 5.8, "change_in_pairs_within_2.67_A_per_nm2": {"Al–Al": 5.9, "Al–Ni": -28.7, "Ni–Ni": 16.0}, "shortest_distances_A": {"Al–Al": {"here": 2.49, "in_the_bulk": 2.86}, "Al–Ni": {"here": 2.28, "in_the_bulk": 2.48}, "Ni–Ni": {"here": 2.44, "in_the_bulk": 2.86}}, "roomiest_hole's_distance_to_its_atoms_A": {"here": 2.19, "in_the_bulk": 1.6}}, "structure": {"repeat_in_the_plane_A": [[9.056, 0.0, 0.0], [0.9056, 13.0921, 0.0]], "lower_crystal": {"fills_the_heights_below_A": -0.05, "vectors_A": [[9.056, 0.0, 0.0], [0.9056, 13.0921, 0.0], [3.6224, -3.3826, 0.1981]], "atoms_A": [["Ni", 4.528, 0.0, 0.0], ["Al", 2.717, 1.691, -0.099]]}, "atoms_between_A": [["Ni", 4.528, 0.0, 0.0], ["Al", 7.236, 11.398, 0.139], ["Ni", 9.054, 9.72, 0.234], ["Al", 1.82, 8.028, 0.295], ["Ni", 3.631, 6.331, 0.372], ["Al", 5.431, 4.626, 0.477], ["Ni", 7.224, 2.919, 0.591], ["Al", 9.055, 1.246, 0.684], ["Ni", 2.734, 12.669, 0.77], ["Al", 4.538, 10.969, 0.912], ["Ni", 6.326, 9.266, 1.042], ["Al", 8.146, 7.58, 1.116], ["Ni", 0.914, 5.888, 1.167], ["Al", 2.729, 4.191, 1.232], ["Ni", 4.53, 2.493, 1.374], ["Al", 6.332, 0.797, 1.508], ["Ni", 9.058, 12.215, 1.616], ["Al", 1.833, 10.542, 1.68], ["Ni", 3.631, 8.839, 1.804], ["Al", 5.43, 7.136, 1.908], ["Ni", 7.231, 5.429, 1.981], ["Al", 9.06, 3.743, 2.027], ["Ni", 1.831, 2.069, 2.138], ["Al", 3.632, 0.371, 2.281], ["Ni", 6.33, 11.758, 2.436], ["Al", 8.147, 10.087, 2.511], ["Ni", 0.934, 8.421, 2.561], ["Al", 2.73, 6.707, 2.646], ["Ni", 4.521, 4.987, 2.744], ["Al", 6.323, 3.306, 2.888], ["Ni", 8.142, 1.624, 2.977], ["Al", 1.837, 13.046, 3.06], ["Ni", 3.644, 11.337, 3.191], ["Al", 5.421, 9.627, 3.338], ["Ni", 7.234, 7.954, 3.421], ["Al", 9.069, 6.281, 3.427], ["Ni", 1.833, 4.561, 3.484], ["Al", 3.63, 2.876, 3.659], ["Ni", 5.422, 1.181, 3.793], ["Al", 8.134, 12.606, 3.923], ["Ni", 0.945, 10.933, 3.936], ["Al", 2.716, 9.228, 4.095], ["Ni", 4.497, 7.515, 4.207], ["Al", 6.314, 5.827, 4.246], ["Ni", 8.186, 4.137, 4.26], ["Al", 0.921, 2.446, 4.416], ["Ni", 2.753, 0.779, 4.558], ["Al", 5.438, 12.125, 4.713], ["Ni", 7.225, 10.425, 4.803], ["Al", 9.075, 8.796, 4.83], ["Ni", 1.852, 7.095, 4.904], ["Al", 3.598, 5.349, 5.005], ["Ni", 5.391, 3.686, 5.222], ["Al", 7.241, 1.988, 5.255], ["Ni", 0.098, 0.349, 5.345], ["Al", 2.771, 11.725, 5.455], ["Ni", 4.472, 9.962, 5.668], ["Ni", 8.234, 6.671, 5.68], ["Al", 0.954, 4.953, 5.724], ["Al", 6.36, 8.22, 5.762], ["Ni", 2.683, 3.239, 5.956], ["Al", 4.566, 1.55, 6.073], ["Al", 9.053, 11.346, 6.118], ["Ni", 1.753, 9.665, 6.374], ["Ni", 7.109, 12.88, 6.392], ["Al", 7.279, 4.618, 6.432], ["Ni", 5.254, 6.103, 6.509], ["Al", 3.553, 7.843, 6.544], ["Ni", 9.082, 2.872, 6.654], ["Al", 1.932, 1.174, 6.897], ["Ni", 4.602, 12.427, 7.012], ["Al", 6.332, 10.576, 7.076], ["Ni", 8.309, 9.169, 7.124], ["Al", 0.932, 7.484, 7.141], ["Ni", 2.772, 5.609, 7.312], ["Ni", 6.593, 2.581, 7.531], ["Al", 8.15, 0.734, 7.535], ["Al", 4.45, 3.802, 7.6], ["Ni", 1.968, 12.233, 7.669], ["Ni", 9.202, 5.453, 7.878], ["Ni", 5.325, 8.619, 7.933], ["Ni", 7.091, 6.932, 7.965], ["Al", 3.421, 10.257, 7.977], ["Al", 1.656, 3.65, 8.275], ["Ni", 4.73, 1.252, 8.46], ["Al", 9.263, 11.064, 8.651], ["Al", 6.711, 12.256, 8.875], ["Al", 4.822, 6.13, 8.911], ["Al", 7.309, 4.732, 8.928], ["Ni", 1.31, 8.984, 8.967], ["Ni", 8.613, 2.673, 9.173], ["Al", 3.912, 12.805, 9.269], ["Ni", 7.423, 9.787, 9.37], ["Al", 2.094, 6.602, 9.399], ["Ni", 5.006, 10.57, 9.713], ["Al", 8.536, 7.448, 9.718], ["Ni", 5.562, 3.497, 9.729], ["Al", 0.409, 0.429, 9.752], ["Ni", 3.158, 4.469, 9.934], ["Al", 6.694, 1.392, 9.998], ["Ni", 2.221, 11.237, 10.102], ["Al", 5.804, 8.235, 10.236], ["Ni", 0.353, 5.049, 10.336], ["Al", 3.815, 2.114, 10.471], ["Al", 3.151, 9.028, 10.525], ["Ni", 8.402, 12.167, 10.643], ["Ni", 6.609, 5.994, 10.771], ["Al", 1.265, 2.876, 10.879], ["Ni", 5.746, 12.99, 10.954], ["Al", 9.363, 9.872, 11.036], ["Ni", 3.948, 6.789, 11.141], ["Al", 7.566, 3.686, 11.306], ["Ni", 2.155, 0.602, 11.432], ["Ni", 1.27, 7.634, 11.434], ["Al", 6.664, 10.687, 11.478], ["Al", 4.849, 4.564, 11.707], ["Ni", 8.481, 1.446, 11.73], ["Al", 3.983, 11.467, 11.81], ["Ni", 7.589, 8.399, 11.881], ["Al", 2.135, 5.363, 12.016], ["Ni", 5.724, 2.287, 12.154], ["Al", 1.238, 12.276, 12.237], ["Ni", 4.843, 9.208, 12.315], ["Al", 8.507, 6.168, 12.367], ["Ni", 3.031, 3.116, 12.572], ["Ni", 2.164, 10.039, 12.658], ["Al", 6.653, 0.065, 12.67], ["Al", 5.763, 6.989, 12.835], ["Ni", 0.347, 3.926, 12.929], ["Al", 3.95, 0.857, 13.072], ["Ni", 8.475, 10.883, 13.127], ["Al", 3.035, 7.796, 13.202], ["Ni", 6.695, 4.758, 13.337], ["Al", 1.229, 1.662, 13.457], ["Ni", 5.76, 11.687, 13.517], ["Al", 9.399, 8.612, 13.571], ["Ni", 3.931, 5.557, 13.732], ["Al", 7.58, 2.479, 13.834], ["Ni", 3.055, 12.489, 13.908], ["Al", 6.672, 9.413, 13.99], ["Ni", 1.233, 6.366, 14.104], ["Al", 4.866, 3.301, 14.238], ["Ni", 8.483, 0.22, 14.322], ["Al", 3.951, 10.228, 14.386], ["Ni", 7.605, 7.169, 14.461], ["Al", 2.13, 4.113, 14.643], ["Ni", 5.765, 1.053, 14.747], ["Al", 1.242, 11.044, 14.787], ["Ni", 4.85, 7.978, 14.904], ["Al", 8.493, 4.918, 15.018], ["Ni", 3.048, 1.866, 15.144], ["Al", 7.571, 11.874, 15.209], ["Ni", 2.132, 8.786, 15.285], ["Al", 5.778, 5.735, 15.402], ["Ni", 0.328, 2.661, 15.545], ["Al", 4.86, 12.682, 15.603]], "upper_crystal": {"fills_the_heights_above_A": 15.653, "vectors_A": [[-9.056, 0.0, 0.0], [-0.9056, -13.0921, 0.0], [-1.8112, -6.1389, 0.1981]], "atoms_A": [["Ni", 5.766, -0.222, 17.287], ["Al", 3.954, -0.41, 15.603]]}}, "notes_on_the_results": {"doubts": ["In r²SCAN another form, within 0.02 J/m² of this one, resists 7% more."]}, "run_times": ["r²SCAN relaxation of the bulk, in our DFT code (2 atoms): 6 s on 16 vCPUs (AMD EPYC).", "search for the boundary's low forms, on the learned potentials NEP89, PET-MAD-XS and PET-MAD, 5 runs: 7,586 to 7,641 s each on 32 vCPUs (AMD EPYC, Intel Xeon).", "anneals by molecular dynamics, and relaxations with a learned potential, and not DFT, 3 runs (302 to 324 atoms): 445 to 1,139 s each on one shared H100.", "r²SCAN relaxation of a form of the boundary, in our DFT code, 20 runs (296 to 324 atoms): 204 to 833 s each on 16 vCPUs (AMD EPYC, AMD EPYC 9755, AMD EPYC 9R45, Intel Xeon, Intel Xeon 6975P-C, Intel Xeon Platinum 8488C).", "r²SCAN single points of the grains' perfect crystals, in our DFT code, 2 runs (2 atoms): 9 to 57 s each on 16 vCPUs (Intel Xeon 6975P-C).", "r²SCAN single point of the bicrystal, in our DFT code, 2 runs (308 to 310 atoms): 977 to 1,685 s each on 32 vCPUs (AMD EPYC, Intel Xeon).", "PBEsol relaxation of the bulk, in our DFT code (2 atoms): 6 s on 16 vCPUs (AMD EPYC).", "PBEsol single point of the bicrystal, in our DFT code (310 atoms): 834 s on 32 vCPUs (AMD EPYC 9755).", "PBEsol single points of the grains' perfect crystals, in our DFT code (2 atoms): 44 s on 16 vCPUs (Intel Xeon Platinum 8488C).", "RPBE relaxation of the bulk, in our DFT code (2 atoms): 6 s on 16 vCPUs (AMD EPYC).", "RPBE single point of the bicrystal, in our DFT code (310 atoms): 1,211 s on 32 vCPUs (Intel Xeon).", "RPBE single points of the grains' perfect crystals, in our DFT code (2 atoms): 54 s on 16 vCPUs (AMD EPYC 9755).", "r²SCAN transmission in our DFT code, 2 runs (457 to 458 atoms): 287 to 288 s each on one H100.", "PBEsol transmission in our DFT code (458 atoms): 214 s on one H100.", "LAK transmission in our DFT code (458 atoms): 651 s on one H100."]}